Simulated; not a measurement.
{"formula": "Pt3P2S8", "space_group": "P-3m1", "property": "Bader charges", "method": {"name": "r²SCAN+rVV10, with Bader's analysis of the density", "program": "our DFT code", "known_error": "In our tests on over 100 crystals, our DFT code's and VASP's mean charges of an element differed by 0.01 e in the median, and by about 0.3 e at most, in perchlorates, where our DFT code's match a calculation with all the electrons."}, "notes": ["Sites are numbered by element in the order of the structure's list, and are given only where an element's atoms differ by 0.05 e or more.", "A Bader charge is not an oxidation state: in a salt it's usually smaller, and in an alloy it also counts how the atoms share the space.", "Our own script averages the atoms' charges, and gives any maximum of the density on a bond between two like atoms of a non-metal or metalloid to those atoms.", "The values leave out spin–orbit coupling.", "The remaining notes are on the crystal's structure and ground state.", "The gap in r²SCAN+rVV10 is typically 20 to 30% too narrow, by our tests.", "With spin–orbit coupling a gap in r²SCAN+rVV10 is usually too narrow, so it needn't be nearer the real one than the gap without."], "values": {"mean_charges_e": {"Pt": 0.3, "P": 1.59, "S": -0.51}, "charges_of_unlike_sites_e": {"S1": -0.92, "S2": -0.37}, "mean_basin_volumes_Å3": {"Pt": 20.3, "P": 11.0, "S": 26.5}}, "structure": {"cell": {"a": 6.949, "c": 7.352}, "sites": [["Pt", "3e", 0.5, 0, 0], ["P", "2d", "1/3", "2/3", 0.3327], ["S", "2d", "1/3", "2/3", 0.5918], ["S", "6i", 0.1815, 0.8185, 0.1795]], "relaxed_in": "r²SCAN+rVV10", "starting_structure": "a calculated one, made by putting other elements into a structure from the Materials Project or the Crystallography Open Database and relaxing it with the learned potential PET-OMat"}, "ground_state": {"method": "r²SCAN+rVV10", "program": "our DFT code", "energy_above_hull_meV_per_atom": 53, "magnetic_order": "none"}, "notes_on_the_results": {"notes": ["The basins leave out 4% of the cell, where the density is under 0.001 electrons per bohr³."]}, "run_times": {"this_property": ["Our DFT code, r²SCAN+rVV10 single point with Bader charges (13 atoms, 135 k-points): 26 s on 4 vCPUs (AMD EPYC)."]}}